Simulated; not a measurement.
{"formula": "Ba3In2P4", "space_group": "Pnnm", "property": "large polarons", "method": {"name": "r²SCAN+rVV10, by Fröhlich's model and Feynman's solution of it, from the band masses, the Born charges and the vibrations at Γ, with the response to a field in r²SCAN", "program": "dft", "known_error": "In our tests on six simple semiconductors and halides, the electrons' coupling lay within 20% of the value that follows from measurements in five (listed by Devreese, arXiv:cond-mat/0004497) and was half of it in CuCl (whose measured phonon we took from memory), and holes, edges of d or f bands and compounds of Pb, Bi or Po weren't tested."}, "notes": ["Spin–orbit coupling is left out. Where an edge is made of the levels of In, other than s levels, it can change that carrier's mass severalfold, and the other values change with the mass.", "Masses are in electron masses, at the polar phonons' energy from each band edge, and α is the Fröhlich coupling. The model leaves out short-range forces, which can trap a carrier whatever its α."], "caution": "Some of these results are doubtful; see the notes after them.", "structure": {"cell": {"a": 7.395, "b": 16.759, "c": 4.386}, "sites": [["Ba", "2a", 0, 0, 0], ["Ba", "4g", 0.3101, 0.2028, 0], ["In", "4g", 0.1268, 0.4179, 0], ["P", "4g", 0.2221, 0.5664, 0], ["P", "4g", 0.2604, 0.8399, 0]], "relaxed_in": "r²SCAN+rVV10", "starting_structure": "a guess, made by putting other elements into another crystal's structure, and relaxing or resizing it with learned potentials"}, "values": {"electron_frohlich_coupling": 0.51, "electron_polaron_binding_meV": 16, "electron_polaron_mass_m_e": 0.25, "hole_frohlich_coupling": 0.867, "hole_polaron_binding_meV": 26, "hole_polaron_mass_m_e": 0.54, "mean_longitudinal_polar_phonon_meV": 31}, "ground_state": {"method": "r²SCAN+rVV10", "program": "dft", "energy_above_hull_meV_per_atom": 11, "magnetic_order": "none"}, "notes_on_the_results": {"notes": ["ε∞ is 8.78 and ε₀ is 15.7, and 1/ε∞ − 1/ε₀, as a mean over directions, is 0.0505. The longitudinal polar modes that screen most lie between 17 and 39 meV.", "Electrons, at Γ: the conductivity mass is 0.22, and α uses ⟨√m⟩² = 0.22. Summed over the polar modes, α is 0.51, and with a mean phonon of 31 meV the length √(ħ/2mω) is 23.5 Å. The polaron is bound by 15.8 meV, and its mass is 0.25.", "Holes, at Γ: the conductivity mass is 0.42, and α uses ⟨√m⟩² = 0.59. Summed over the polar modes, α is 0.87, and with a mean phonon of 30 meV the length √(ħ/2mω) is 14.7 Å. The polaron is bound by 26.5 meV, and its mass is 0.54. With the band's anisotropy, the coupling is taken to add to the polaron's mass as α = 1.40 would in a round band. By direction and band, the masses run from about 0.15 to 5.2 or more, so one mass stands for them only roughly.", "With so narrow a calculated gap, ε∞ and a light band's mass can be far off, and the polarons' values with them.", "The remaining notes are on the crystal's structure and ground state.", "The crystal lies 11 meV per atom above another structure of this formula, one from the Materials Project in space group C2/c.", "At its size, the gap in r²SCAN+rVV10 is typically 20 to 40% too narrow, by our tests, and can be under half the real one."]}, "run_times": {"this_property": ["r²SCAN+rVV10 finite-difference Γ-point phonons with their ground state (18 atoms, 80 k-points): 3.4 min on 16 vCPUs (Intel Xeon).", "r²SCAN DFPT permittivity and Born charges with their ground state (18 atoms, 80 k-points, further k-points of its own for the field's response): 65 s on 16 vCPUs (AMD EPYC).", "r²SCAN+rVV10 single point with band energies, 3 runs (18 atoms, 48 k-points): from 10 s (bands at 12 k-points) to 20 s (bands at 56 k-points) on 16 vCPUs (Intel Xeon), summing to 42 s.", "r²SCAN+rVV10 single point with band energies (18 atoms, 48 k-points, bands at 1 k-point): 28 s on 4 vCPUs (Intel Xeon).", "Together these used 85 vCPU-minutes."]}}